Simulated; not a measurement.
{"formula": "Sc2(CN2)3", "space_group": "C2/m", "property": "large polarons", "method": {"name": "r²SCAN, by Fröhlich's model and Feynman's solution of it, from the band masses, the Born charges and the vibrations at Γ", "program": "dft", "known_error": "In our tests on six simple semiconductors and halides, the electrons' coupling lay within 20% of the value that follows from measurements in five (listed by Devreese, arXiv:cond-mat/0004497) and was half of it in CuCl (whose measured phonon we took from memory), and holes, edges of d or f bands and compounds of Pb, Bi or Po weren't tested."}, "notes": ["Masses are in electron masses, at the polar phonons' energy from each band edge, and α is the Fröhlich coupling. The model leaves out short-range forces, which can trap a carrier whatever its α.", "Here k is in the reciprocal vectors of the cell that is given.", "The remaining notes are on the crystal's structure and ground state.", "The gap in r²SCAN is typically 20 to 30% too narrow, by our tests."], "values": {"electron_frohlich_coupling": 2.49, "electron_polaron_binding_meV": 167, "electron_polaron_mass_m_e": 2.0, "hole_frohlich_coupling": 2.62, "hole_polaron_binding_meV": 178, "hole_polaron_mass_m_e": 2.7, "mean_longitudinal_polar_phonon_meV": 68}, "structure": {"cell": {"a": 13.624, "b": 3.507, "c": 5.061, "beta": 95.84}, "sites": [["Sc", "4i", 0.1331, 0, 0.5651], ["C", "2a", 0, 0, 0], ["C", "4i", 0.3287, 0, 0.9074], ["N", "4i", 0.0131, 0, 0.2424], ["N", "4i", 0.3087, 0, 0.6628], ["N", "4i", 0.3449, 0, 0.1455]], "relaxed_in": "r²SCAN", "starting_structure": "a calculated one from the Alexandria database"}, "ground_state": {"method": "r²SCAN", "program": "dft", "energy_above_hull_meV_per_atom": 66, "magnetic_order": "none"}, "notes_on_the_results": {"notes": ["ε∞ is 5.28 and ε₀ is 14.6, and 1/ε∞ − 1/ε₀, as a mean over directions, is 0.126. The longitudinal polar modes that screen most lie between 49 and 91 meV.", "Electrons, at a point near k = (1, 0.46, 0): the conductivity mass is 0.90, and α uses ⟨√m⟩² = 1.5. Summed over the polar modes, α is 2.49, and with a mean phonon of 65 meV the length √(ħ/2mω) is 6.2 Å. The polaron is bound by 167 meV, and its mass is 2.0. With the band's anisotropy, the coupling is taken to add to the polaron's mass as α = 3.66 would in a round band. By direction and band, the masses run from about 0.33 to 12 or more, so one mass stands for them only roughly.", "Holes, at the zone-boundary point k = (1, 0, 0): the conductivity mass is 1.3, and α uses ⟨√m⟩² = 1.8. Summed over the polar modes, α is 2.62, and with a mean phonon of 65 meV the length √(ħ/2mω) is 5.8 Å. That is only a few atomic spacings, so the model's values are rough, and the carrier may well trap itself and hop. The polaron is bound by 178 meV, and its mass is 2.7. With the band's anisotropy, the coupling is taken to add to the polaron's mass as α = 3.29 would in a round band. By direction and band, the masses run from about 0.55 to 7.3 or more, so one mass stands for them only roughly.", "The remaining notes are on the crystal's structure and ground state.", "The crystal lies 66 meV per atom above another structure of this formula, one from the Materials Project in space group R-3c."]}, "run_times": {"this_property": ["r²SCAN DFPT Γ-point phonons, permittivity and Born charges with their ground state (11 atoms, 120 k-points, further k-points of its own for the field's response): 19 s on 16 vCPUs (AMD EPYC).", "r²SCAN single point with band energies (11 atoms, 80 k-points, bands at 197 k-points): 6 s on 16 vCPUs (AMD EPYC).", "r²SCAN single point with band energies, 2 runs (11 atoms, 80 k-points): 6 s (bands at 1 k-point) and 9 s (bands at 105 k-points) on 4 vCPUs (AMD EPYC).", "Together these used 7.7 vCPU-minutes."]}}